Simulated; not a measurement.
{"formula": "NaAg2MnCl6", "space_group": "P1", "property": "band gap", "method": {"name": "HSE06, without phonons or spin–orbit coupling", "program": "dft", "known_error": "We have no test on such magnets, and in our tests on 44 magnetic insulators of 3d metals HSE06 missed the measured gap by 0.7 eV on average."}, "notes": ["The least direct gap is taken within one spin.", "HSE06's band edges were sought on its k-mesh, at points where the ground state's bands lie at or near their edges, and where its own levels pointed to a narrower gap. So a place that symmetry doesn't fix is usually taken from those bands, and is only rough.", "HSE06 can hold up moments and open a false gap in a compound that is really a metal, as many with one d electron or a mixed valence are.", "Coordinates of k are in the reciprocal axes of the conventional cell.", "The remaining notes are on the crystal's structure and ground state.", "r²SCAN+U can choose the wrong magnetic order, or give one to a crystal that really has none."], "caution": "The crystal's structure or ground state is in some doubt; see the notes after the results.", "values": {"band_gap_eV": 0.22, "gap_type": "indirect", "valence_top_at": "Γ", "conduction_bottom_at": "zone-boundary point k = (0.5, 0, −0.5)", "least_direct_gap_eV": 0.45, "least_direct_gap_at": "near k = (−0.29, 0.05, 0.46)", "sizes_of_the_largest_moments_within_atomic_spheres_μB": {"Mn": 4.47, "Ag": 0.34, "Cl": 0.1}}, "structure": {"cell": {"a": 6.571, "b": 6.564, "c": 7.197, "alpha": 89.73, "beta": 117.74, "gamma": 117.86}, "sites": [["Na", "1a", 0, 0, 0], ["Ag", "1a", 0.6059, 0.3085, 0.9043], ["Ag", "1a", 0.6183, 0.8142, 0.4312], ["Mn", "1a", 0.989, 0.4937, 0.4729], ["Cl", "1a", 0.0943, 0.4147, 0.1942], ["Cl", "1a", 0.1351, 0.2509, 0.7055], ["Cl", "1a", 0.4573, 0.8833, 0.6755], ["Cl", "1a", 0.5209, 0.0986, 0.2181], ["Cl", "1a", 0.779, 0.7033, 0.212], ["Cl", "1a", 0.8112, 0.5906, 0.6858]], "relaxed_in": "r²SCAN+U (U = 1.7 eV on Mn)", "starting_structure": "a calculated one from the Alexandria database"}, "ground_state": {"method": "r²SCAN+U", "program": "dft", "energy_above_hull_meV_per_atom": 21, "band_gap_eV": 0.0, "magnetic_order": "ferrimagnetic"}, "notes_on_the_results": {"notes": ["Both edges belong to the majority spin.", "The remaining notes are on the crystal's structure and ground state.", "The crystal's relaxation moved far from the starting structure.", "The crystal comes out as a metal with its U, which suits insulators: a U favours moments, and an order of charges or orbitals that would open a gap can be missed."]}, "run_times": {"this_property": ["HSE06 single point with band energies, 5 runs (10 atoms, 4×4×4 k-mesh, spin-polarised): from 48 s (bands at 2 k-points) to 2.2 min (bands at 15 k-points) on 16 vCPUs, summing to 7.3 min.", "PBEsol+U single point, 2 runs (10 atoms, 12 k-points, spin-polarised): 10 to 25 s each on 4 vCPUs (Intel Xeon).", "PBEsol+U search for the lowest filling of the orbitals (10 atoms, 12 k-points, spin-polarised, light settings): 16 s on 4 vCPUs (Intel Xeon).", "Together these used 2.0 vCPU-hours."]}}